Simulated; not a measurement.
{"formula": "FrH4I3", "space_group": "C2/m", "property": "refractive index and optical absorption", "method": {"name": "r²SCAN+rVV10 by independent particles, moved to HSE06's gap, without excitons, local fields, phonons or spin–orbit coupling", "program": "dft", "known_error": "In our tests on 54 crystals with direct gaps over 1.2 eV, it missed the refractive index measured below the gap by 3% on average, while Abbe numbers were about a quarter too high, and absorption near the edge was often only half the measured."}, "notes": ["Local fields would lower the index and the absorption most for light polarised perpendicular to its layers. In our tests on four layered semiconductors, that index less the one within the layers was 0.2 to 0.6 too high, so a large birefringence may be half the real one, and a small one many times too small or of the wrong sign. If p, d or f levels of I form a band edge, spin–orbit coupling mixes them, which can brighten a weak or forbidden transition, though not one that parity forbids, and can shrink the spread between polarisations.", "The onsets share the error of HSE06's gap. In our tests on 150 semiconductors to which it gave 1 to 4 eV, HSE06 missed the measured gap by 0.3 eV on average, and was up to about 1 eV too narrow in ionic ones.", "Coordinates of k are in the reciprocal axes of the conventional cell.", "The remaining notes are on the crystal's structure and ground state.", "Nearly all the compounds of Fr from which the hull is built are copies of like elements' compounds, so a missing competing phase is likelier than usual.", "The gap in r²SCAN+rVV10 is typically 20 to 30% too narrow, by our tests.", "With spin–orbit coupling a gap in r²SCAN+rVV10 is usually too narrow, so it needn't be nearer the real one than the gap without."], "caution": "Some of these results are doubtful; see the notes after them.", "structure": {"cell": {"a": 16.185, "b": 5.334, "c": 6.074, "beta": 104.91}, "sites": [["Fr", "2a", 0, 0, 0], ["H", "4i", 0.1675, 0, 0.4891], ["H", "4i", 0.1922, 0, 0.4006], ["I", "2d", 0, 0.5, 0.5], ["I", "4i", 0.3427, 0, 0.124]], "relaxed_in": "r²SCAN+rVV10", "starting_structure": "a guess, made by putting other elements into another crystal's structure, with its cell estimated from like compounds, by learned potentials and a fit to DFT's volumes"}, "values": {"refractive_index_at_long_wavelengths": 2.12, "electronic_permittivity": 4.51, "refractive_index_at_589_nm": 2.55, "refractive_index_at_589_nm_by_polarisation": {"at 31° from c": 1.71, "along b": 1.78, "at 46° from a": 3.66}, "birefringence_at_long_wavelengths": 1.107, "birefringence_at_589_nm": 1.943, "abbe_number": null, "onset_of_direct_absorption_at_1_per_μm_eV": 2.62, "onset_above_band_gap_eV": 0.18, "onset_of_direct_absorption_at_10_per_μm_eV": 2.63, "direct_absorption_at_589_nm_per_μm": 0, "efficiency_of_an_ideal_solar_cell_0.5_μm_thick_by_direct_absorption_percent": 9.5}, "ground_state": {"method": "r²SCAN+rVV10", "program": "dft", "energy_above_hull_meV_per_atom": 32, "magnetic_order": "none"}, "notes_on_the_results": {"notes": ["Every transition is moved up by 0.47 eV, which makes the least direct gap 2.62 eV, as in HSE06. The band gap in HSE06 is 2.43 eV, and without phonons nothing is absorbed between the two.", "The transition across r²SCAN+rVV10's least direct gap, at a point near k = (0.02, 0, −0.47), is weak: its Kane energy 2|p|²/m is 0.87 eV, as a mean over polarisations. The first transition at that point whose mean Kane energy is 1 eV or more lies 0.15 eV higher. But absorption is strong just above that gap, so the transition across the least direct gap doesn't describe the edge.", "Some polarisation reaches 1 per μm at 2.62 eV, but from 5.20 to 5.45 eV none does, and only at 5.79 eV do they all. The first polarisation lies at 45° from a and the last at 4° from c, 64° apart. In between, the strongest absorption falls back to 0.22 per μm, at 5.21 eV.", "Up to 10 eV, the mean ε₂, smoothed by 0.1 eV, has peaks of 12 at 2.9 eV, 3.8 at 3.6 eV, 2.4 at 4.1 eV and 4.1 at 8.3 eV.", "The mean index rises by 1.0119 from 656 to 486 nm, for an Abbe number of 1.5, which doesn't count, since the crystal absorbs at or near those wavelengths.", "Sunlight (AM1.5G) offers 7.1 mA/cm² above the band gap of 2.43 eV, of which a film 500 nm thick on a mirror, with no reflection at its front, absorbs 4.9 by direct transitions. With only the radiative loss of a perfect absorber with that gap, a film's efficiency would be 9.5%.", "Spin–orbit coupling, which is left out, narrows the least direct gap by 0.27 eV, and may move the onsets by as much.", "A weaker band lies below the main absorption, and the onset at 1 per μm may be either's."]}, "run_times": {"this_property": ["HSE06 single point with band energies (8 atoms, 48 k-points, bands at 6 k-points): 28 s on 16 vCPUs (Intel Xeon).", "r²SCAN+rVV10 single point with independent-particle optics, 2 runs (8 atoms, 72 k-points): 41 s (1 k-point for the optics, 16 empty bands) and 5.0 min (45 empty bands, k·p interpolation between the k-points) on 4 vCPUs (Intel Xeon).", "Together these used 30 vCPU-minutes."]}}